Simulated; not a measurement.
{"formula": "DyVO4", "space_group": "I4_1/amd", "property": "relaxed structure and ground state", "method": {"name": "RPBE", "program": "our DFT code", "in_general": "The crystal is relaxed with density functional theory in our DFT code, a plane-wave PAW code, using RPBE, a GGA functional, with spin. DFT starts from a learned potential's guess (PET-MAD or PET-OMat) where that lies near the starting structure, and from the starting structure too where the guess goes far. A few collinear magnetic orders are tried wherever a moment survives, and the relaxation keeps the starting symmetry unless such an order lowers it. All this is at 0 K, for perfectly ordered crystals, without zero-point energy, spin–orbit coupling, a Hubbard U or long-range dispersion forces.", "caveats": ["Holding 4f in the core can leave false steps in formation energy against La and Lu, which keep it in the valence. We haven't measured them in RPBE. A frozen 4f shell overstates the lanthanides' contraction. In our r²SCAN tests against measured cells, insulators' volumes were typically 2% too large with Pr or Nd and 1 to 2% too small with Dy to Tm, against 0.5% too large with Y, La or Lu.", "Our PAW files hold the 4f electrons of Dy in the core, as those of a trivalent ion, so its 4f moments and levels are left out unless a method treats that shell by name."]}, "notes": ["Dy is calculated as trivalent, with its 4f electrons held in the core, so their moment and levels are left out. Its PAW file is pslibrary's, regenerated by Quantum ESPRESSO 7.5's atomic code with an added f projector that was set by agreement with VASP.", "Holding 4f in the core can leave false steps in formation energy against La and Lu, which keep it in the valence. We haven't measured them in RPBE. A frozen 4f shell overstates the lanthanides' contraction. In our r²SCAN tests against measured cells, insulators' volumes were typically 2% too large with Pr or Nd and 1 to 2% too small with Dy to Tm, against 0.5% too large with Y, La or Lu."], "structure": {"origin_choice": 2, "cell": {"a": 7.274, "c": 6.356}, "sites": [["Dy", "4a", 0, 0.75, 0.125], ["V", "4b", 0, 0.25, 0.375], ["O", "16h", 0, 0.0672, 0.2015]], "relaxed_in": "RPBE", "starting_structure": "a measured one from the Crystallography Open Database", "before_relaxation": {"space_group": "I4_1/amd", "origin_choice": 2, "cell": {"a": 7.143, "c": 6.313}, "sites": [["Dy", "4a", 0, 0.75, 0.125], ["V", "4b", 0, 0.25, 0.375], ["O", "16h", 0, 0.065, 0.199]]}}, "values": {"volume_Å3_per_atom": 14.01, "density_g_per_cm3": 5.48, "formation_energy_eV_per_atom": -2.908, "band_gap_eV": 2.92, "least_direct_gap_eV": 2.92, "magnetic_order_without_4f_moments": "none"}, "measured": ["Measured at an unlisted temperature: a = 7.143 Å and c = 6.313 Å (Fuess and Kallel, Journal of Solid State Chemistry 5, 11, 1972; COD 1526060). The relaxed volume is 4.4% larger. In the measured cell, the relaxed fractional coordinates put every atom within 0.03 Å of its measured place."], "notes_on_the_results": {"notes": ["Relaxed DyVO₄: space group I4_1/amd, 12 atoms in the primitive cell, 14.01 Å³ per atom, 5.48 g/cm³", "Neighbours: Dy has 8 O (4 at 2.36 and 4 at 2.46 Å) [distorted DyO₈ triangular dodecahedron]. V has 4 O at 1.73 Å [VO₄ tetrahedron, angles 101 to 114°]. O has 1 V at 1.73 Å and 2 Dy at 2.36 and 2.46 Å. The shortest Dy–V distance is 3.18 Å, Dy–Dy 3.97 Å and V–V 3.97 Å.", "Formation energy: −2.908 eV per atom, from hcp Dy (space group P6_3/mmc), bcc V (space group Im-3m) and O₂ molecules.", "Magnetism: no moments survive from a start with parallel spins. Dy's 4f moment is left out, since its 4f electrons are held in the core.", "Band gap (RPBE): 2.92 eV, direct, at Γ."]}, "run_times": {"this_calculation": ["Our DFT code, RPBE single point, 2 runs (12 atoms): 3 s (6×6×6 k-mesh) and 8 s (4×4×4 k-mesh, spin-polarised) on 4 vCPUs.", "Our DFT code, RPBE relaxation (12 atoms, 4×4×4 k-mesh, 7 steps): 10 s on 4 vCPUs (AMD EPYC).", "Our DFT code, RPBE single point with band energies, 2 runs (12 atoms, 4×4×4 k-mesh): 4 s (bands at 9 k-points) and 8 s (bands at 60 k-points) on 4 vCPUs (Intel Xeon).", "Together these used 2.2 vCPU-minutes."]}}